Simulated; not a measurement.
{"formula": "ZnF2", "space_group": "P4_2/mnm", "property": "the optical frequencies, with the atoms that move in each", "method": {"name": "lattice dynamics at Γ, starting from the crystal as relaxed in LDA", "program": "our DFT code", "run_in": "LDA", "as_run": ["Our DFT code calculated the vibrations at Γ by perturbation theory in LDA, for the relaxed crystal."], "in_general": "The harmonic frequencies at the zone centre of the primitive cell are calculated in the ground state's own method and magnetic order, for a metal or an insulator. They leave out the longitudinal shift, anharmonicity and the rest of the zone, so they can't show that a crystal is stable. Against 15 or more crystals' measurements, r²SCAN's and HSE06's highest frequency was typically 2 or 3% off, more if soft. Our DFT code gives the force constants, or VASP the forces on displaced atoms, from which our own scripts take them. The scripts impose the crystal's symmetry and the acoustic sum rule, and find the modes."}, "notes": ["Our DFT code calculated the vibrations at Γ by perturbation theory in LDA, for the relaxed crystal."], "values": {"lowest_optical_vibration_at_Γ_in_cm⁻¹": 48, "highest_vibration_at_Γ_without_the_longitudinal_shift_in_cm⁻¹": 534}, "structure": {"cell": {"a": 4.63, "c": 3.088}, "sites": [["Zn", "2a", 0, 0, 0], ["F", "4f", 0.3033, 0.3033, 0]], "relaxed_in": "LDA", "starting_structure": "a measured one from the Crystallography Open Database"}, "notes_on_the_results": {"notes": ["Optical vibrations at Γ in cm⁻¹, each with the element that has the largest share of its kinetic energy: 48 (100% F), 117 (82% Zn), 161 (×2, 75% F), 239 (100% F), 251 (×2, 98% Zn), 257 (×2, 100% F), 313 (63% F), 356 (100% F), 375 (82% F), 407 (×2, 87% F), 534 (100% F). In a polar crystal these are the transverse frequencies.", "Each element's frequency in cm⁻¹, if one of its atoms moved in every primitive cell, all in step, with the other atoms held, as a root mean square over sites and directions: Zn 206 and F 304. That leaves out the forces between an atom and its own copies, the nearest 3.1 Å away, so an atom that moved alone could be far faster. The root mean square of all the frequencies at Γ, with the three acoustic ones as zero, is 275 cm⁻¹."]}, "run_times": {"this_calculation": ["Our DFT code, LDA DFPT Γ-point phonons with their ground state (6 atoms, 128 k-points): 8 s on 4 vCPUs (AMD EPYC)."]}}